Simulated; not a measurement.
{"material": "amorphous Si₃₅Al₂₆Ca₂₃B₁₆ oxide", "family": "silicate glasses and oxynitrides", "design": {"base": "Si", "second": "Ca", "second_percent": 23, "third": "B", "third_percent": 16, "fourth": "Al", "fourth_percent": 26, "nitrogen": 0}, "nominal_atomic_percent": {"Al": 10.16, "B": 6.25, "Ca": 8.98, "O": 60.94, "Si": 13.67}, "method": "One cell of this glass, which learned potentials quenched from the melt and DFT then relaxed. One cell's values scatter about the glass's. Springs kept the hot anions from pairing. So fast a quench leaves more disorder than a real glass has, and the composition may really crystallise or unmix. VASP then calculated the cells in r²SCAN+rVV10 at one k-point, without spin. A cell counts as relaxed if no force is over 0.15 eV/Å. A learned potential proposes how the ions follow a strain or a field, and directions in which it slides are pinned. That can leave one cell's modulus a fifth too high. The moduli are Voigt's averages, an upper bound. Neighbours are counted within 1.32 times the cation's usual distance to its three nearest anions, and their means are over the cations. The mean bond length averages each kind of bond's median. The formation energy is from the elements' crystals and molecules, whose runs had their own cutoff and k-meshes, with no correction. The electrons' responses are plain r²SCAN's. The spectrum is of independent electrons on a finer mesh, with the empty bands raised by HSE06's shift. Tauc's line is fitted where α is 30,000 to 200,000 per cm, and no gap is given where it ends well below the cells' lowest transitions. The index is at 633 nm, from ε∞ in a finite field, with that spectrum's dispersion.", "check_against_measurements": {"summary": "Against measurements on dense films and bulk glasses of oxides and oxynitrides, this method's mean error, and its root-mean-square error in a change, were: density 1% low and 5% (45 cases); Young's modulus 18% low and 21% (29 cases); index 1% high and 3% (34 cases); dielectric constant κ 3% low and 37% (76 cases); Tauc gap 13% low and 23% (31 cases, and 1 with no value). Over amorphous materials of all sorts, they were 1% high and 2% for 50 bond lengths, and 1% high and 13% for 53 coordination numbers. No formation energy or thermal conductivity was compared.", "properties": {"density": {"bar": "met", "least_change_taken_as_resolved": "12%"}, "Young's modulus": {"bar": "missed, with an error in a change of 21% (23% among films), against a bar of 11% and 64% for predicting no change", "least_change_taken_as_resolved": "26%"}, "refractive index": {"bar": "missed, with an error in a change of 4.1% among films, against a bar of 3.5% and 19% for predicting no change", "least_change_taken_as_resolved": "7%"}, "dielectric constant κ": {"bar": "missed, with an error in a change of 37% (45% among films), against a bar of 15% and 90% for predicting no change", "least_change_taken_as_resolved": "57%"}, "Tauc gap": {"bar": "missed, with an error in a change of 23%, against a bar of 9% and 39% for predicting no change", "least_change_taken_as_resolved": "26%"}, "mean bond length": {"bar": "missed, with an error in a change of 2.7% among films, against a bar of 2% and 22% for predicting no change", "least_change_taken_as_resolved": "4%"}, "mean coordination number": {"bar": "missed, with an error in a change of 13% (15% among films), against a bar of 10% and 69% for predicting no change", "least_change_taken_as_resolved": "17%"}}}, "atoms_in_the_cell": {"Al": 10, "B": 6, "Ca": 9, "O": 59, "Si": 13}, "density_g_per_cm3": 2.627, "youngs_modulus_gpa": 72.395, "mean_coordination": 4.395, "mean_bond_length_angstrom": 1.888, "formation_energy_ev_per_atom": -3.076, "static_dielectric_constant": 6.497, "refractive_index": 1.588, "tauc_gap_ev": 6.507, "bulk_modulus_gpa": 61.699, "shear_modulus_gpa": 27.749, "electronic_dielectric_constant": 2.488, "hse06_gap_between_levels_at_gamma_ev": 5.549, "failures": [], "structure_from_the_learned_potential": {"cubic_cell_side_angstrom": 10.832, "positions_angstrom": {"Al": [[0.216, 2.521, 4.416], [3.621, 9.38, 8.18], [8.146, 2.574, 3.533], [9.609, 9.693, 8.153], [9.441, 0.948, 6.038], [4.58, 3.209, 0.589], [6.801, 5.44, 9.879], [0.379, 7.399, 4.056], [8.634, 5.427, 7.586], [10.071, 10.646, 3.262]], "B": [[5.874, 7.039, 0.947], [1.241, 8.702, 8.921], [1.852, 10.002, 0.846], [6.576, 8.772, 4.35], [0.498, 6.108, 6.629], [6.152, 1.092, 4.51]], "Ca": [[3.708, 8.373, 3.04], [2.828, 5.409, 4.809], [6.45, 9.292, 9.763], [0.71, 3.583, 7.961], [6.17, 4.372, 5.613], [8.64, 7.794, 2.439], [1.344, 9.384, 6.008], [10.505, 6.465, 9.872], [8.609, 1.513, 10.731]], "O": [[7.089, 2.515, 9.145], [6.902, 2.201, 4.743], [3.409, 8.437, 6.682], [5.243, 8.531, 4.762], [1.743, 3.326, 4.523], [8.411, 5.581, 9.305], [10.772, 8.449, 8.594], [4.484, 2.775, 9.758], [2.018, 7.107, 3.651], [2.7, 8.954, 0.982], [8.112, 3.844, 7.035], [6.483, 7.041, 10.547], [7.779, 1.959, 1.934], [9.658, 8.166, 0.479], [2.732, 6.306, 0.519], [10.075, 6.183, 3.395], [4.497, 0.037, 7.924], [8.823, 5.017, 1.441], [5.178, 1.971, 1.546], [0.3, 7.235, 5.836], [7.251, 4.221, 3.317], [3.288, 1.523, 3.519], [4.196, 8.551, 9.63], [1.201, 4.634, 9.947], [9.891, 3.45, 3.343], [9.652, 10.642, 1.551], [10.531, 2.332, 6.052], [6.898, 8.821, 3.089], [2.084, 0.266, 1.6], [9.111, 0.976, 4.241], [0.796, 9.96, 10.827], [10.226, 10.362, 6.667], [4.673, 7.591, 1.098], [5.833, 8.109, 7.303], [3.121, 1.652, 6.163], [5.293, 2.548, 7.248], [9.306, 10.387, 9.788], [9.652, 2.627, 8.93], [7.529, 8.85, 5.381], [10.348, 5.704, 7.553], [6.589, 6.421, 2.007], [6.335, 4.371, 0.554], [1.909, 9.731, 8.315], [4.287, 3.657, 4.739], [10.41, 8.969, 3.674], [6.143, 0.432, 3.31], [1.844, 7.735, 9.68], [3.071, 3.859, 1.064], [6.727, 0.018, 0.556], [2.434, 9.918, 4.047], [5.814, 4.753, 8.62], [8.176, 1.168, 7.206], [0.666, 0.94, 3.607], [4.71, 6.2, 5.738], [0.68, 4.862, 1.63], [7.768, 6.508, 6.545], [1.566, 5.308, 6.603], [5.397, 0.545, 5.513], [8.109, 8.809, 8.015]], "Si": [[5.613, 3.148, 8.721], [7.395, 8.055, 6.79], [4.58, 1.147, 6.763], [6.41, 0.998, 1.793], [1.951, 4.866, 0.511], [2.201, 0.401, 3.211], [7.21, 4.898, 1.876], [8.337, 2.552, 8.015], [3.212, 7.766, 10.752], [3.166, 2.557, 4.749], [10.139, 4.869, 2.457], [10.034, 9.702, 0.267], [4.747, 7.727, 6.123]]}}, "structure_relaxed_by_dft": {"cubic_cell_side_angstrom": 10.821, "positions_angstrom": {"Al": [[0.25, 2.553, 4.434], [3.578, 9.366, 8.245], [8.167, 2.615, 3.542], [9.607, 9.686, 8.114], [9.481, 0.956, 6.037], [4.644, 3.244, 0.61], [6.792, 5.463, 9.829], [0.34, 7.416, 4.032], [8.667, 5.422, 7.577], [10.096, 10.684, 3.26]], "B": [[5.855, 6.994, 0.895], [1.226, 8.705, 8.908], [1.829, 9.985, 0.829], [6.289, 8.712, 4.293], [0.513, 6.113, 6.609], [6.244, 1.098, 4.528]], "Ca": [[3.732, 8.36, 2.996], [2.844, 5.387, 4.743], [6.47, 9.33, 9.691], [0.759, 3.606, 7.974], [6.19, 4.376, 5.638], [8.454, 7.966, 2.581], [1.386, 9.356, 5.971], [10.507, 6.461, 9.908], [8.689, 1.541, 10.735]], "O": [[7.117, 2.507, 9.146], [6.948, 2.238, 4.768], [3.331, 8.327, 6.822], [5.02, 8.604, 4.878], [1.795, 3.313, 4.527], [8.411, 5.604, 9.286], [10.743, 8.431, 8.597], [4.509, 2.763, 9.778], [2.0, 7.143, 3.692], [2.755, 9.001, 0.955], [8.135, 3.838, 7.039], [6.45, 7.066, 10.477], [7.825, 2.007, 1.925], [9.517, 8.134, 0.551], [2.464, 6.403, 0.625], [10.008, 6.249, 3.314], [4.521, 10.798, 7.899], [8.848, 4.906, 1.396], [5.221, 1.977, 1.552], [0.25, 7.232, 5.817], [7.254, 4.251, 3.305], [3.32, 1.531, 3.458], [4.21, 8.546, 9.665], [1.191, 4.588, 10.005], [9.874, 3.496, 3.428], [9.624, 10.632, 1.563], [10.565, 2.34, 6.069], [6.407, 8.705, 2.988], [2.014, 0.301, 1.545], [9.129, 0.996, 4.249], [0.741, 9.829, 0.031], [10.268, 10.35, 6.64], [4.587, 7.377, 1.067], [5.842, 8.051, 7.28], [3.177, 1.583, 6.109], [5.307, 2.5, 7.262], [9.262, 10.337, 9.771], [9.684, 2.631, 8.929], [7.401, 8.674, 5.172], [10.38, 5.692, 7.566], [6.656, 6.419, 1.927], [6.328, 4.378, 0.525], [1.876, 9.782, 8.348], [4.34, 3.627, 4.743], [10.373, 9.005, 3.697], [6.277, 0.446, 3.319], [1.874, 7.718, 9.608], [3.175, 3.981, 1.091], [6.791, 0.016, 0.567], [2.423, 9.922, 3.974], [5.82, 4.731, 8.584], [8.216, 1.157, 7.209], [0.686, 0.994, 3.581], [4.702, 6.172, 5.723], [0.704, 4.741, 1.73], [7.801, 6.473, 6.507], [1.594, 5.327, 6.558], [5.494, 0.519, 5.52], [8.102, 8.858, 7.838]], "Si": [[5.63, 3.123, 8.726], [7.376, 8.016, 6.679], [4.626, 1.098, 6.746], [6.469, 1.018, 1.79], [1.932, 4.867, 0.582], [2.206, 0.432, 3.154], [7.24, 4.881, 1.841], [8.366, 2.547, 8.015], [3.183, 7.738, 10.758], [3.217, 2.53, 4.724], [10.114, 4.87, 2.471], [9.954, 9.648, 0.287], [4.664, 7.678, 6.193]]}}, "run_times": ["melt and quench on the learned potential PET-MAD-S 1.6 (with VASP's single points, to correct its pressure), 6 runs (97 to 102 atoms): 5,633 to 8,562 s each on 4 vCPUs (AMD EPYC).", "r²SCAN+rVV10 relaxation in VASP, 6 runs (97 to 102 atoms): 373 to 1,084 s each on 16 vCPUs (AMD EPYC, Intel Xeon).", "r²SCAN response to a field in VASP, 4 runs (97 to 100 atoms): 844 to 1,570 s each on 16 vCPUs (Intel Xeon).", "r²SCAN response to a field in VASP (again, by damped steps, as the Born charges had missed their sum rule), 2 runs (97 to 100 atoms): 1,773 to 2,065 s each on 16 vCPUs (AMD EPYC).", "r²SCAN+rVV10 force constants in VASP, 4 runs (97 to 100 atoms): 592 to 846 s each on 16 vCPUs (AMD EPYC, Intel Xeon).", "r²SCAN+rVV10 elastic constants in VASP, 6 runs (97 to 102 atoms): 744 to 1,489 s each on 16 vCPUs (AMD EPYC, Intel Xeon).", "HSE06 levels in VASP, 4 runs (97 to 100 atoms): 164 to 469 s each on 16 vCPUs (AMD EPYC).", "r²SCAN optical spectrum in VASP, 4 runs (97 to 100 atoms): 510 to 711 s each on 16 vCPUs (AMD EPYC, Intel Xeon)."]}